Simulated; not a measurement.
{"formula": "AgZn8Ga2", "space_group": "C2/m", "property": "Bader charges", "method": {"name": "r²SCAN, with Bader's analysis of the density", "program": "our DFT code", "known_error": "In our tests on over 100 crystals, our DFT code's and VASP's mean charges of an element differed by 0.01 e in the median, and by about 0.3 e at most, in perchlorates, where our DFT code's match a calculation with all the electrons."}, "notes": ["A Bader charge is not an oxidation state: in a salt it's usually smaller, and in an alloy it also counts how the atoms share the space.", "Our own script averages the atoms' charges, and gives any maximum of the density on a bond between two like atoms of a non-metal or metalloid to those atoms.", "Electrons between the atoms, as in an electride, count as an atom's unless the density has a maximum there."], "structure": {"cell": {"a": 13.314, "b": 3.812, "c": 6.723, "beta": 98.87}, "sites": [["Ag", "2a", 0, 0, 0], ["Zn", "4i", 0.0854, 0, 0.4323], ["Zn", "4i", 0.1838, 0, 0.9027], ["Zn", "4i", 0.3666, 0, 0.8355], ["Zn", "4i", 0.4535, 0, 0.2873], ["Ga", "4i", 0.269, 0, 0.3582]], "relaxed_in": "r²SCAN", "starting_structure": "a calculated one from the Alexandria database"}, "values": {"mean_charges_e": {"Ag": -0.37, "Zn": 0.07, "Ga": -0.08}, "mean_basin_volumes_Å3": {"Ag": 18.2, "Zn": 14.6, "Ga": 16.9}}, "ground_state": {"method": "r²SCAN", "program": "our DFT code", "energy_above_hull_meV_per_atom": 63, "magnetic_order": "none"}, "run_times": {"this_property": ["Our DFT code, r²SCAN single point with Bader charges (11 atoms, 540 k-points): 20 s on 16 vCPUs (AMD EPYC)."]}}